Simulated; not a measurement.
{"formula": "Sr4CaS5", "space_group": "I4/mmm", "property": "Seebeck coefficient against doping and temperature", "of": {"carriers": "electrons"}, "method": {"name": "Boltzmann equation at a constant relaxation time, on r²SCAN's bands with spin–orbit coupling and without rVV10", "program": "The DFT code and BoltzTraP2 26.3.1", "known_error": "In our only tests with gaps over 1 eV in r²SCAN, on three oxides and TiCoSb, whose gaps reach 2.2 eV, it fell short of all 14 measured coefficients, typically by a third. Our checks add no k-points between the lines that a note describes, so a value can occasionally be off by several times what they show, above all where many bands cross near an edge, as in a supercell."}, "notes": ["Each mass is that of one parabolic band with as many electrons and the same conductivity or Seebeck coefficient.", "The values without an axis are for grains of all orientations side by side.", "While one sign of carrier conducts, the coefficient depends on how the relaxation time changes with energy, and not on its length. The second set of values has scattering in proportion to the density of states, which in doped crystals missed measurements by more, nearly always falling short, and sometimes had the wrong sign.", "The highest power factor is sought among the dopings of 10¹⁷ to 10²¹ per cm³ that give the coefficient the carriers' own sign, and leave the Fermi level within 0.5 eV of the gap.", "Doping only moves the Fermi level in the static crystal's bands, which is crude at 10²¹ per cm³. Phonon drag and polarons are left out, and whether the crystal can be so doped or so heated isn't calculated.", "The remaining notes are on the crystal's structure and ground state.", "The gap in r²SCAN+rVV10 is typically 20 to 30% too narrow, by our tests."], "values": {"net_doping_per_cm3": [1e+18, 1e+19, 1e+20, 1e+21], "seebeck_coefficient_microvolt_per_K": {"300 K": [-498, -302, -124, -31], "600 K": [-585, -387, -197, -60], "900 K": [-637, -439, -246, -86]}, "seebeck_coefficient_with_scattering_by_density_of_states_microvolt_per_K": {"300 K": [-450, -257, -94, -16], "600 K": [-541, -344, -158, -35], "900 K": [-592, -394, -203, -54]}, "seebeck_coefficient_by_axis_microvolt_per_K": {"a": {"300 K": [-498, -302, -127, -30], "600 K": [-587, -390, -200, -60], "900 K": [-639, -441, -247, -88]}, "c": {"300 K": [null, null, -117, null], "600 K": [-580, -382, -192, null], "900 K": [-633, -435, -242, null]}}, "conductivity_over_relaxation_time_1e18_per_ohm_m_s": {"300 K": [0.066, 0.66, 6.5, 57], "600 K": [0.063, 0.63, 6.2, 57], "900 K": [0.061, 0.61, 6.0, 55]}, "conductivity_over_relaxation_time_by_axis_1e18_per_ohm_m_s": {"a": {"300 K": [0.068, 0.68, 6.7, 61], "600 K": [0.066, 0.66, 6.6, 60], "900 K": [0.065, 0.65, 6.4, 59]}, "c": {"300 K": [null, null, 6.0, null], "600 K": [0.057, 0.57, 5.5, null], "900 K": [0.054, 0.54, 5.2, null]}}, "fermi_level_above_the_conduction_band_bottom_eV": {"300 K": [-0.08, -0.02, 0.07, 0.34], "600 K": [-0.22, -0.1, 0.04, 0.33], "900 K": [-0.38, -0.2, 0.0, 0.32]}, "conductivity_mass_in_electron_masses": {"300 K": [0.43, 0.43, 0.44, 0.49], "600 K": [0.45, 0.45, 0.45, 0.5], "900 K": [0.46, 0.46, 0.47, 0.51]}, "seebeck_mass_in_electron_masses": {"300 K": [1.0, 1.0, 1.0, 1.0], "600 K": [1.0, 1.0, 1.0, 1.0], "900 K": [1.0, 1.0, 1.0, 1.0]}, "highest_power_factor_over_relaxation_time_1e10_W_per_m_K2_s": {"300 K": 10, "600 K": 26, "900 K": 47}, "doping_at_that_power_factor_per_cm3": {"300 K": 8e+19, "600 K": 2e+20, "900 K": 4e+20}, "seebeck_coefficient_at_that_power_factor_microvolt_per_K": {"300 K": -143, "600 K": -134, "900 K": -137}, "gap_of_these_bands_eV": 2.83}, "structure": {"cell": {"a": 4.214, "c": 29.733}, "sites": [["Sr", "4e", 0, 0, 0.199], ["Sr", "4e", 0, 0, 0.4017], ["Ca", "2a", 0, 0, 0], ["S", "2b", 0, 0, 0.5], ["S", "4e", 0, 0, 0.0969], ["S", "4e", 0, 0, 0.3004]], "relaxed_in": "r²SCAN+rVV10", "starting_structure": "a calculated one from the Alexandria database"}, "ground_state": {"method": "r²SCAN+rVV10", "program": "dft", "energy_above_hull_meV_per_atom": 15, "magnetic_order": "none"}, "notes_on_the_results": {"notes": ["The bands have a gap of 2.83 eV, against a gap of 2.86 eV without spin–orbit coupling.", "The sums count the calculated bands' states within 1.2 eV of the band edges, with BoltzTraP2's limit on the Fermi function's argument (fd._FD_XMAX) set to 60. For the second set, our script finds the mean squared velocity at each energy in bins of 0.005 meV, on up to eight randomly shifted k-meshes.", "BoltzTraP2 interpolated the bands from 255 k-points that symmetry leaves distinct, and misses further points near the edges by about 2 meV. The crystal's lattice planes lie up to 14.9 Å apart, so each k-point near a band edge was put on a line of 12 across the zone, at right angles to those planes. As a check, the sums were repeated with lines of half as many, and with a Fourier series that is smoother from one line to the next, each time with other random shifts. That changes the given tables of Seebeck coefficients and conductivities by 4% or less, with a coefficient's size taken as at least 86 μV/K and at most 500. Any that it changes by over 5%, or doesn't give, is null, as is an axis's coefficient wherever its conductivity is. So is any mass or power factor that rests on one, or itself changes by over 10%, or whose best doping isn't settled."]}, "run_times": {"this_property": ["r²SCAN single point, 2 runs (10 atoms): 11 s (49 k-points) and 14 s (243 k-points) on 4 vCPUs (AMD EPYC).", "r²SCAN single point with band energies, 3 runs (10 atoms, 49 k-points): from 11 s (bands at 15 k-points) to 19 s (bands at 34 k-points) on 4 vCPUs (AMD EPYC), summing to 43 s.", "r²SCAN+SOC single point with band energies, 3 runs (10 atoms, 49 k-points): from 7 s (bands at 30 k-points) to 25 s (bands at 73 k-points) on 16 vCPUs, summing to 40 s.", "r²SCAN+SOC single point with band energies (10 atoms, 49 k-points, bands at 155 k-points): 51 s on 16 vCPUs (Intel Xeon).", "BoltzTraP2, band interpolation and Boltzmann transport, 3 runs (10 atoms, 16 bands): from 14 s (165 irreducible k-points) to 16 s (255 irreducible k-points) on 4 vCPUs (AMD EPYC), summing to 46 s.", "Together these used 32 vCPU-minutes."]}}